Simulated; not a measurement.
{"what": "The passage of one Y atom through monolayer 1H-WS₂ with one S vacancy in the upper face.", "series": ["Metals through monolayer 1H-WS₂ with one S vacancy in the upper face (the metal changes)", "Y through openings in monolayer 1H-WS₂ (the opening changes)", "Y through sheets with one chalcogen vacancy in the upper face (the sheet changes)"], "method": "Plane-wave PAW DFT in our DFT code, with a smooth cutoff about 330 eV, Gaussian smearing of 0.01 eV, a dipole correction and a search for lower electronic states at each minimum and top. Structures, and every value that names no other method, are from r²SCAN+rVV10 on Γ alone, at its own lattice constant. The values of HSE06+rVV10, rev-vdW-DF2, RPBE are single points at those structures, and not their own minima or saddles. HSE06's rVV10 has our DFT code's own fitted damping. RPBE has no dispersion. Each value under energies includes the change that r²SCAN+rVV10 gave on a Γ-centred 3×3 k-mesh. The periodic cell is neutral, with one guest, and the sheet free-standing, with no substrate, metal film or field. Energies are static, with no zero-point or thermal terms, and with collinear spin and no spin–orbit coupling.", "search": "The learned potential PET-MAD-S 1.6 proposed the structures: it dropped the atom on up to ten spots of each face (or of one, where they're alike) and put it at 16 random places in the sheet, all within 2.4 Å of the defect's middle, and relaxed 7 ways through, of which 2 had their minima relaxed in DFT. The minima and tops given here were then relaxed in r²SCAN+rVV10, with every atom free and the cell fixed, the tops by a climbing elastic band. The atom was also dropped into the widest channel in r²SCAN+rVV10 itself. The path is the lowest over all those hops, which may be joined through copies by symmetry. Hops that looked far lower than the highest weren't climbed. No path was tried on which the atom stays behind in place of one of the sheet's, so a lower route may exist.", "lab_check": "The barriers are unchecked, as we found no measured one for a metal's passage through a known opening. Against related measurements, mostly on supported sheets or bulk crystals, r²SCAN+rVV10 missed two of our marks. Taking a top under the free atom's energy plus 0.3 eV as passable, it gave 4 of 5 reported outcomes (3 of them inferred with DFT's help), but not the only one that was blocked, Au at bilayer silica. For K on graphene it gave a binding 46% (0.46 eV) stronger, and a height just over 7% lower, than those on graphite, against marks of 25% and 7%. It met our marks on 6 bond lengths in graphene's holes (1.2% off on average; 4 are EXAFS fits of N-doped carbon powders) and on adatoms' sites and magnetism (5 of 6 right, but not Co's site).", "known_errors": "The search can miss a lower path or minimum. A second one, with other random starts and twice the effort, moved 5 of 58 random cases' barriers by over 0.1 eV: one down by 0.4 eV (53%), and four up by 8 to 14%. Another learned potential led DFT to a barrier over 0.1 eV lower in 2 of 27 (by 4 to 5%), and to such a deeper minimum in 1 of 28 (by 7% of its binding). Cells about twice as large moved 10 barriers by 0.05 eV on average (1.5% of their mean, but 45% of the smallest), and their binding energies by up to 7%, though the cases that depend most on the k-mesh weren't among them. In 4 cases VASP, on the same structures, differed by up to 0.02 eV in the barrier (at most 8%) and up to 0.13 eV in the binding energy (29% of that one).", "definitions": "A minimum counts if the guest has pulled none of the sheet's atoms from its place and lies within 3.2 Å of the defect's axis, or else only where no other was found. A landing is the lowest such one that an atom dropped from that side relaxed into, which can lie within the sheet, or at which the proposed paths stopped at over 2.1 Å from the middle on that side, if the way from there has the same top. A barrier is the path's top over that landing, so it leaves out the energy to get away again afterwards. The binding energy is the free atom's and the empty sheet's, less that of the deepest minimum that counts, which needn't lie on the path. A height is over the sheet's middle plane, as that lies about the atom. The solid metal is hcp Y.", "empty_sheet": {"cell": "W27S53", "unstrained_lattice_constant_A": 3.17, "faces_are_alike": false, "widest_straight_channel_radius_to_the_nuclei_A": 1.76, "cell_moment_muB": {"r²SCAN+rVV10": 0.0, "HSE06+rVV10": 0.0, "rev-vdW-DF2": 0.0, "RPBE": 0.0}, "highest_filled_and_lowest_empty_level_from_the_upper_vacuum_eV": {"r²SCAN+rVV10": [-5.93, -4.42], "HSE06+rVV10": [-6.2, -4.24]}, "about": "This is the lowest form that was found from starts near the plain cut. One whose atoms have hopped to other sites could be lower.", "largest_move_as_the_opening_relaxed_A": 0.14}, "free_atom_moment_muB": {"r²SCAN+rVV10": 1.0, "HSE06+rVV10": 1.0, "rev-vdW-DF2": 1.0, "RPBE": 1.0}, "energies": {"barrier_from_above_eV": {"r²SCAN+rVV10": 8.06, "HSE06+rVV10": 7.85, "rev-vdW-DF2": 7.94, "RPBE": 8.23}, "barrier_from_below_eV": {"r²SCAN+rVV10": 5.19, "HSE06+rVV10": 4.83, "rev-vdW-DF2": 5.17, "RPBE": 5.56}, "binding_energy_eV": {"r²SCAN+rVV10": 5.47, "HSE06+rVV10": 5.66, "rev-vdW-DF2": 5.18, "RPBE": 4.37}, "top_over_the_free_atom_eV": {"r²SCAN+rVV10": 2.59, "HSE06+rVV10": 2.19, "rev-vdW-DF2": 2.76, "RPBE": 3.85}, "deepest_minimum_over_the_solid_metal_eV": {"r²SCAN+rVV10": -1.14}, "top_over_the_solid_metal_eV": {"r²SCAN+rVV10": 6.92}, "deepest_minimum_over_an_adatom_on_the_perfect_sheet_eV": {"r²SCAN+rVV10": -3.49, "HSE06+rVV10": -3.82, "rev-vdW-DF2": -3.25, "RPBE": -3.14}, "top_over_an_adatom_on_the_perfect_sheet_eV": {"r²SCAN+rVV10": 4.57, "HSE06+rVV10": 4.03, "rev-vdW-DF2": 4.69, "RPBE": 5.09}}, "agreement": {"barrier_from_above": "The 4 functionals span 0.38 eV (5% of r²SCAN+rVV10's value), and agree on the sign.", "binding_energy": "The 4 functionals span 1.29 eV (24% of r²SCAN+rVV10's value), and agree on the sign.", "top_over_the_free_atom": "The 4 functionals span 1.66 eV (64% of r²SCAN+rVV10's value), and agree on the sign."}, "rates": {"about": "log₁₀ of the passages a second of an atom at the upper landing, by Arrhenius's law with an assumed, and not calculated, attempt frequency of 10¹³ per second. It leaves out getting away on the far side, and the atom's leaving by easier ways.", "at_100_C": {"r²SCAN+rVV10": -95.9, "HSE06+rVV10": -93.0, "rev-vdW-DF2": -94.2, "RPBE": -98.2, "spread_in_decades": 5.1}, "at_400_C": {"r²SCAN+rVV10": -47.3, "HSE06+rVV10": -45.8, "rev-vdW-DF2": -46.4, "RPBE": -48.6, "spread_in_decades": 2.8}}, "landing_from_above": {"height_A": 2.32, "nearest_neighbours_A": {"W": [2.9, 2.94, 3.03], "S": [2.92, 2.97, 3.09]}, "guest_hirshfeld_moment_muB": 0.24, "guest_bader_charge_e": 1.58, "largest_move_of_a_sheet_atom_A": 0.13, "cell_moment_muB": {"r²SCAN+rVV10": 1.0, "HSE06+rVV10": 1.0, "rev-vdW-DF2": 1.0, "RPBE": 1.0}, "highest_filled_and_lowest_empty_level_from_the_upper_vacuum_eV": {"r²SCAN+rVV10": [-4.73, -4.18], "HSE06+rVV10": [-4.99, -4.02]}}, "landing_from_below": {"height_A": -3.39, "nearest_neighbours_A": {"S": [2.59, 2.62, 2.65], "W": [3.37]}, "guest_hirshfeld_moment_muB": 1.01, "guest_bader_charge_e": 1.35, "largest_move_of_a_sheet_atom_A": 0.09, "cell_moment_muB": {"r²SCAN+rVV10": 3.0, "HSE06+rVV10": 3.0, "rev-vdW-DF2": 3.0, "RPBE": 3.0}, "highest_filled_and_lowest_empty_level_from_the_upper_vacuum_eV": {"r²SCAN+rVV10": [-4.71, -4.37], "HSE06+rVV10": [-4.95, -4.34]}}, "top_of_the_path": {"height_A": -0.6, "nearest_neighbours_A": {"S": [2.41, 2.72, 2.72], "W": [2.56, 2.8, 2.8, 3.38, 3.38]}, "guest_hirshfeld_moment_muB": 0.19, "guest_bader_charge_e": 1.56, "sheet_bonds_opened": ["S–W from 2.38 to 4.89 Å"], "sheet_bonds_made": ["S–W from 4.08 to 2.50 Å", "S–W from 4.02 to 2.46 Å"], "largest_move_of_a_sheet_atom_A": 1.75, "cell_moment_muB": {"r²SCAN+rVV10": 1.0, "HSE06+rVV10": 1.0, "rev-vdW-DF2": 1.0, "RPBE": 1.0}, "highest_filled_and_lowest_empty_level_from_the_upper_vacuum_eV": {"r²SCAN+rVV10": [-5.3, -4.42], "HSE06+rVV10": [-5.66, -4.29]}, "energy_of_bending_the_sheet_alone_eV": 8.43}, "path": {"about": "From above to below, in r²SCAN+rVV10, without the finer mesh. Energies count from the landing from above, and the images' include the smearing's entropy.", "steps": [{"minimum_eV": 0.0, "height_A": 2.32, "nearest_neighbours_A": {"W": [2.9, 2.94, 3.03], "S": [2.92, 2.97, 3.09]}}, {"hop": "climbed", "top_eV": 8.0, "images_height_A": [2.32, 1.86, 1.21, 0.43, -0.6, -1.84, -2.52, -3.03, -3.39], "images_eV": [0.0, 2.32, 5.49, 6.74, 8.0, 6.7, 4.82, 3.61, 2.86], "images_cell_moment_muB": [1.0, 1.0, 1.0, 1.0, 1.0, 1.0, 1.0, 1.0, 3.0]}, {"minimum_eV": 2.86, "height_A": -3.39, "nearest_neighbours_A": {"S": [2.59, 2.62, 2.65], "W": [3.37]}}], "crosses_this_far_from_the_axis_A": 1.0, "higher_paths_tops_eV": [8.53]}, "structures": {"about": "Cartesian positions in Å, from r²SCAN+rVV10, of the guest and of 24 of the sheet's atoms about its way.", "cell": [[14.265, 8.236, 0.0], [-14.265, 8.236, 0.0], [0.0, 0.0, 17.0]], "empty": ["W 3.14 -1.81 -0.03", "W 1.51 0.87 -0.09", "S 3.07 0.00 1.52", "S 3.16 0.02 -1.60", "W 4.73 0.92 0.00", "W -1.51 0.87 -0.09", "S 0.00 0.00 -1.70", "S -1.54 2.66 1.52", "S -1.60 2.73 -1.60", "W 0.00 3.63 -0.03", "S 1.54 2.66 1.52", "S 1.60 2.73 -1.60", "W -1.57 -4.56 0.00", "S 0.00 -5.47 1.58", "W -3.14 -1.81 -0.03", "S -1.54 -2.66 1.52", "S -1.56 -2.75 -1.60", "W 1.57 -4.56 0.00", "W 0.00 -1.75 -0.09", "S 1.54 -2.66 1.52", "S 1.56 -2.75 -1.60", "W -4.73 0.92 0.01", "S -3.07 0.00 1.52", "S -3.16 0.02 -1.60"], "landing_from_above": ["Y 0.14 -0.16 2.17", "W 3.15 -1.82 -0.05", "W 1.54 0.94 -0.16", "S 3.04 0.01 1.52", "S 3.20 -0.01 -1.62", "W 4.73 0.92 0.01", "W -1.52 0.90 -0.13", "S 0.00 0.00 -1.73", "S -1.50 2.66 1.52", "S -1.59 2.78 -1.63", "W 0.01 3.66 -0.05", "S 1.52 2.67 1.51", "S 1.60 2.81 -1.65", "W -1.58 -4.57 -0.01", "S 0.00 -5.47 1.57", "W -3.16 -1.84 -0.05", "S -1.54 -2.66 1.51", "S -1.65 -2.79 -1.65", "W 1.57 -4.56 0.00", "W -0.03 -1.84 -0.18", "S 1.52 -2.65 1.51", "S 1.63 -2.78 -1.64", "W -4.72 0.91 0.01", "S -3.03 -0.02 1.52", "S -3.19 -0.01 -1.62"], "landing_from_below": ["Y 0.05 -1.83 -3.49", "W 3.16 -1.79 -0.05", "W 1.59 0.85 -0.11", "S 3.10 0.00 1.54", "S 3.21 0.02 -1.63", "W 4.75 0.91 0.00", "W -1.60 0.88 -0.12", "S -0.01 0.08 -1.69", "S -1.55 2.64 1.52", "S -1.61 2.77 -1.61", "W 0.00 3.62 -0.02", "S 1.55 2.63 1.52", "S 1.61 2.75 -1.60", "W -1.56 -4.57 0.00", "S 0.00 -5.47 1.58", "W -3.16 -1.79 -0.05", "S -1.53 -2.64 1.49", "S -1.60 -2.78 -1.64", "W 1.57 -4.57 0.00", "W 0.01 -1.75 -0.12", "S 1.54 -2.64 1.50", "S 1.61 -2.79 -1.65", "W -4.75 0.91 -0.01", "S -3.10 0.00 1.53", "S -3.22 0.02 -1.64"], "top_of_the_path": ["Y 0.00 -1.06 -0.75", "W 3.22 -1.80 -0.06", "W 1.58 1.21 -0.34", "S 2.95 0.09 1.37", "S 3.21 0.04 -1.70", "W 4.70 0.93 -0.04", "W -1.58 1.21 -0.34", "S 0.00 0.80 -2.28", "S -1.50 2.78 1.44", "S -1.66 3.07 -1.75", "W 0.00 3.79 -0.12", "S 1.51 2.78 1.44", "S 1.66 3.07 -1.75", "W -2.03 -4.82 0.09", "S 0.00 -5.44 1.63", "W -3.22 -1.80 -0.06", "S -1.72 -2.80 1.56", "S -1.75 -2.97 -1.59", "W 2.03 -4.82 0.09", "W 0.00 -3.49 0.08", "S 1.72 -2.80 1.56", "S 1.75 -2.97 -1.59", "W -4.70 0.93 -0.04", "S -2.95 0.09 1.38", "S -3.21 0.04 -1.70"]}, "run_times": ["relaxation with r²SCAN+rVV10 in our DFT code (3 atoms): 5 s on 8 vCPUs (AMD EPYC).", "starting structures, relaxed by the learned potential PET-MAD-S 1.6 (80 atoms): 53 s on 4 vCPUs (AMD EPYC).", "r²SCAN+rVV10 relaxations in our DFT code, with searches for lower electronic states, 20 runs (80 to 81 atoms): 63 to 357 s each on 16 vCPUs (AMD EPYC).", "a search for resting places and paths, by the learned potential PET-MAD-S 1.6 (81 atoms): 920 s on 8 vCPUs (Intel Xeon).", "r²SCAN+rVV10 climbing elastic band in our DFT code, with a search for lower electronic states at its top, 2 runs (81 atoms): 770 to 901 s each on 16 vCPUs (AMD EPYC).", "single points in our DFT code, with searches for lower electronic states, by r²SCAN+rVV10, rev-vdW-DF2, RPBE, 5 runs (1 to 81 atoms): 49 to 700 s each on 16 vCPUs (AMD EPYC).", "HSE06+rVV10 single point in our DFT code, started from r²SCAN+rVV10's, with searches for lower electronic states, 5 runs (1 to 81 atoms): 14 to 50 s each on one H200.", "single points in our DFT code, with searches for lower electronic states, by r²SCAN+rVV10 (80 atoms): 260 s on 16 vCPUs (AMD EPYC).", "r²SCAN+rVV10 relaxation of the solid metal in our DFT code (2 atoms): 35 s on 8 vCPUs (AMD EPYC)."]}